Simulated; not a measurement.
{"series": "Core levels after a step on several surfaces: first SiH(NMe₂)₃ binds at X–H and loses NMe₂ as HNMe₂; and in this step the grafted group loses NMe₂ as HNMe₂ to another X–H", "what_changes": "the surface", "about": "These values are gathered from the members' own records, and the series may have further members that aren't given here. A pair of members is compared in the methods that have both. The methods disagree on it if two put it in opposite orders, each by more than any stated margin, and it's otherwise too close to tell if one is within that margin. Signs are counted likewise. A percentage is null where the mean size is within the margin. Agreement between methods doesn't show that they're right.", "quantities": [{"quantity": "Si 2p3/2 binding energy from the clean face's vacuum level, in eV", "methods_and_checks": ["Plane-wave PAW DFT in VASP 6.6.1, as the difference of total energies with and without a core hole, corrected on a surface for the hole's periodic images. Each functional takes the same structure, which r²SCAN+rVV10 in our DFT code relaxed, mostly from a learned potential's proposal. Each element's binding energies are tied to one measured line, so the functionals' agreement on their size shows little, and it's their changes between members that test them. The runs have a frozen core, and on our test molecules r²SCAN's 2p shifts of Al, Si, P and S were on average 6 to 7% larger than all-electron PySCF's, by up to 0.6 eV, and some metals' were off by as large a share or more. A small shift whose initial- and final-state parts nearly cancel can be off by a larger one. A member with unlike atoms of an element gives the sort that its note names. Unless the quantity names an element, that atom can be of another element from one member to the next, as the one that binds comes first. Outside metals each face has its own zero, its vacuum level, so a change of binding energy between faces includes that of their potentials, and spectra wouldn't show it as it stands. Members can differ in their site and coverage, and their own records have the known errors."], "members": [{"member": "amorphous InGaZnO₄ with 6.9 OH per nm²", "note": "2p3/2 of Si in C2H7NSi, bonded to H and N, and to 2 O of the surface; its sort is unchecked against measurements", "r²SCAN": 105.96, "HSE06": 106.01, "PBEsol": 105.81}, {"member": "amorphous SiO₂ with 4.1 OH per nm²", "note": "2p3/2 of Si in C2H7NSi, bonded to H and N, and to 2 O of the surface; its sort is unchecked against measurements", "r²SCAN": 107.79, "HSE06": 107.85, "PBEsol": 107.61}, {"member": "hydroxylated α-Al₂O₃(0001), with 15.3 bridging OH per nm²", "note": "2p3/2 of Si in C2H7NSi, bonded to H and N, and to 2 O of the surface; its own record has a doubt; its sort is unchecked against measurements", "r²SCAN": 105.62, "HSE06": 105.64, "PBEsol": 105.49}, {"member": "β-Si₃N₄(0001) with 6.0 NH₂ and 6.0 NH per nm²", "note": "2p3/2 of Si in C2H7NSi, bonded to H and N, and to 2 N of the surface; its sort is unchecked against measurements", "r²SCAN": 104.83, "HSE06": 104.86, "PBEsol": 104.73}], "agreement": {"margin": 0.1, "all methods": {"on_each_member's_sign": {"agree": 4, "disagree": 0}, "on_each_pair's_order": {"agree": 6, "disagree": 0}}, "HSE06 against r²SCAN": {"on_each_member's_sign": {"agree": 4, "disagree": 0}, "on_each_pair's_order": {"agree": 6, "disagree": 0}, "mean_difference": 0.04, "mean_absolute_difference_as_percent_of_the_mean_size": 0.0, "mean_absolute_difference_in_changes_between_members_as_percent_of_their_mean_size": 1.5}, "PBEsol against r²SCAN": {"on_each_member's_sign": {"agree": 4, "disagree": 0}, "on_each_pair's_order": {"agree": 6, "disagree": 0}, "mean_difference": -0.14, "mean_absolute_difference_as_percent_of_the_mean_size": 0.1, "mean_absolute_difference_in_changes_between_members_as_percent_of_their_mean_size": 2.8}}}, {"quantity": "N 1s binding energy from the clean face's vacuum level, in eV", "methods_and_checks": ["Plane-wave PAW DFT in VASP 6.6.1, as the difference of total energies with and without a core hole, corrected on a surface for the hole's periodic images. Each functional takes the same structure, which r²SCAN+rVV10 in our DFT code relaxed, mostly from a learned potential's proposal. Each element's binding energies are tied to one measured line, so the functionals' agreement on their size shows little, and it's their changes between members that test them. The runs have a frozen core, and on our test molecules r²SCAN's 2p shifts of Al, Si, P and S were on average 6 to 7% larger than all-electron PySCF's, by up to 0.6 eV, and some metals' were off by as large a share or more. A small shift whose initial- and final-state parts nearly cancel can be off by a larger one. A member with unlike atoms of an element gives the sort that its note names. Unless the quantity names an element, that atom can be of another element from one member to the next, as the one that binds comes first. Outside metals each face has its own zero, its vacuum level, so a change of binding energy between faces includes that of their potentials, and spectra wouldn't show it as it stands. Members can differ in their site and coverage, and their own records have the known errors."], "members": [{"member": "amorphous InGaZnO₄ with 6.9 OH per nm²", "note": "1s of N in C2H7NSi, bonded to 2 C and Si; its sort is unchecked against measurements", "r²SCAN": 403.09, "HSE06": 403.14, "PBEsol": 403.2}, {"member": "amorphous SiO₂ with 4.1 OH per nm²", "note": "1s of N in C2H7NSi, bonded to 2 C and Si; its sort is unchecked against measurements", "r²SCAN": 404.37, "HSE06": 404.4, "PBEsol": 404.49}, {"member": "hydroxylated α-Al₂O₃(0001), with 15.3 bridging OH per nm²", "note": "1s of N in C2H7NSi, bonded to 2 C and Si; its own record has a doubt; its sort is unchecked against measurements", "r²SCAN": 402.46, "HSE06": 402.49, "PBEsol": 402.62}, {"member": "β-Si₃N₄(0001) with 6.0 NH₂ and 6.0 NH per nm²", "note": "1s of N in C2H7NSi, bonded to 2 C and Si; its sort is unchecked against measurements", "r²SCAN": 402.4, "HSE06": 402.41, "PBEsol": 402.53}], "agreement": {"margin": 0.1, "all methods": {"on_each_member's_sign": {"agree": 4, "disagree": 0}, "on_each_pair's_order": {"agree": 5, "disagree": 0, "too_close_to_tell": 1}}, "HSE06 against r²SCAN": {"on_each_member's_sign": {"agree": 4, "disagree": 0}, "on_each_pair's_order": {"agree": 5, "disagree": 0, "too_close_to_tell": 1}, "mean_difference": 0.03, "mean_absolute_difference_as_percent_of_the_mean_size": 0.0, "mean_absolute_difference_in_changes_between_members_as_percent_of_their_mean_size": 1.8}, "PBEsol against r²SCAN": {"on_each_member's_sign": {"agree": 4, "disagree": 0}, "on_each_pair's_order": {"agree": 5, "disagree": 0, "too_close_to_tell": 1}, "mean_difference": 0.13, "mean_absolute_difference_as_percent_of_the_mean_size": 0.0, "mean_absolute_difference_in_changes_between_members_as_percent_of_their_mean_size": 2.4}}}, {"quantity": "C 1s binding energy from the clean face's vacuum level, in eV", "methods_and_checks": ["Plane-wave PAW DFT in VASP 6.6.1, as the difference of total energies with and without a core hole, corrected on a surface for the hole's periodic images. Each functional takes the same structure, which r²SCAN+rVV10 in our DFT code relaxed, mostly from a learned potential's proposal. Each element's binding energies are tied to one measured line, so the functionals' agreement on their size shows little, and it's their changes between members that test them. The runs have a frozen core, and on our test molecules r²SCAN's 2p shifts of Al, Si, P and S were on average 6 to 7% larger than all-electron PySCF's, by up to 0.6 eV, and some metals' were off by as large a share or more. A small shift whose initial- and final-state parts nearly cancel can be off by a larger one. A member with unlike atoms of an element gives the sort that its note names. Unless the quantity names an element, that atom can be of another element from one member to the next, as the one that binds comes first. Outside metals each face has its own zero, its vacuum level, so a change of binding energy between faces includes that of their potentials, and spectra wouldn't show it as it stands. Members can differ in their site and coverage, and their own records have the known errors."], "members": [{"member": "amorphous InGaZnO₄ with 6.9 OH per nm²", "note": "1s of C in C2H7NSi, bonded to 3 H and N; its sort is unchecked against measurements", "r²SCAN": 290.46, "HSE06": 290.51, "PBEsol": 290.38}, {"member": "amorphous SiO₂ with 4.1 OH per nm²", "note": "1s of C in C2H7NSi, bonded to 3 H and N; its sort is unchecked against measurements", "r²SCAN": 291.43, "HSE06": 291.46, "PBEsol": 291.38}, {"member": "hydroxylated α-Al₂O₃(0001), with 15.3 bridging OH per nm²", "note": "1s of C in C2H7NSi, bonded to 3 H and N; its own record has a doubt; its sort is unchecked against measurements", "r²SCAN": 289.76, "HSE06": 289.77, "PBEsol": 289.73}, {"member": "β-Si₃N₄(0001) with 6.0 NH₂ and 6.0 NH per nm²", "note": "1s of C in C2H7NSi, bonded to 3 H and N; its sort is unchecked against measurements", "r²SCAN": 289.94, "HSE06": 289.95, "PBEsol": 289.89}], "agreement": {"margin": 0.1, "all methods": {"on_each_member's_sign": {"agree": 4, "disagree": 0}, "on_each_pair's_order": {"agree": 6, "disagree": 0}}, "HSE06 against r²SCAN": {"on_each_member's_sign": {"agree": 4, "disagree": 0}, "on_each_pair's_order": {"agree": 6, "disagree": 0}, "mean_difference": 0.025, "mean_absolute_difference_as_percent_of_the_mean_size": 0.0, "mean_absolute_difference_in_changes_between_members_as_percent_of_their_mean_size": 2.5}, "PBEsol against r²SCAN": {"on_each_member's_sign": {"agree": 4, "disagree": 0}, "on_each_pair's_order": {"agree": 6, "disagree": 0}, "mean_difference": -0.0525, "mean_absolute_difference_as_percent_of_the_mean_size": 0.0, "mean_absolute_difference_in_changes_between_members_as_percent_of_their_mean_size": 2.7}}}, {"quantity": "shift from the substrate's own line, of a surface atom that the species has changed, in eV", "methods_and_checks": ["Plane-wave PAW DFT in VASP 6.6.1, as the difference of total energies with and without a core hole, corrected on a surface for the hole's periodic images. Each functional takes the same structure, which r²SCAN+rVV10 in our DFT code relaxed, mostly from a learned potential's proposal. Each element's binding energies are tied to one measured line, so the functionals' agreement on their size shows little, and it's their changes between members that test them. The runs have a frozen core, and on our test molecules r²SCAN's 2p shifts of Al, Si, P and S were on average 6 to 7% larger than all-electron PySCF's, by up to 0.6 eV, and some metals' were off by as large a share or more. A small shift whose initial- and final-state parts nearly cancel can be off by a larger one. A member with unlike atoms of an element gives the sort that its note names. Unless the quantity names an element, that atom can be of another element from one member to the next, as the one that binds comes first. Outside metals each face has its own zero, its vacuum level, so a change of binding energy between faces includes that of their potentials, and spectra wouldn't show it as it stands. Members can differ in their site and coverage, and their own records have the known errors."], "members": [{"member": "amorphous InGaZnO₄ with 6.9 OH per nm²", "note": "1s of surface O bonded to Ga, and to Si of the species; its sort is unchecked against measurements", "r²SCAN": 1.03, "HSE06": 1.03, "PBEsol": 0.95}, {"member": "amorphous SiO₂ with 4.1 OH per nm²", "note": "1s of surface O bonded to Si, and to Si of the species; its sort is unchecked against measurements", "r²SCAN": -0.08, "HSE06": -0.07, "PBEsol": -0.05}, {"member": "hydroxylated α-Al₂O₃(0001), with 15.3 bridging OH per nm²", "note": "1s of surface O bonded to 2 Al, and to Si of the species; its own record has a doubt; its sort is unchecked against measurements", "r²SCAN": 0.81, "HSE06": 0.8, "PBEsol": 0.76}, {"member": "β-Si₃N₄(0001) with 6.0 NH₂ and 6.0 NH per nm²", "note": "1s of surface N bonded to H and Si, and to Si of the species; its sort is unchecked against measurements", "r²SCAN": 0.71, "HSE06": 0.69, "PBEsol": 0.65}], "agreement": {"margin": 0.1, "all methods": {"on_each_member's_sign": {"agree": 3, "disagree": 0, "too_close_to_tell": 1}, "on_each_pair's_order": {"agree": 5, "disagree": 0, "too_close_to_tell": 1}}, "HSE06 against r²SCAN": {"on_each_member's_sign": {"agree": 3, "disagree": 0, "too_close_to_tell": 1}, "on_each_pair's_order": {"agree": 5, "disagree": 0, "too_close_to_tell": 1}, "mean_difference": -0.005, "mean_absolute_difference_as_percent_of_the_mean_size": 1.5, "mean_absolute_difference_in_changes_between_members_as_percent_of_their_mean_size": 2.9}, "PBEsol against r²SCAN": {"on_each_member's_sign": {"agree": 3, "disagree": 0, "too_close_to_tell": 1}, "on_each_pair's_order": {"agree": 5, "disagree": 0, "too_close_to_tell": 1}, "mean_difference": -0.04, "mean_absolute_difference_as_percent_of_the_mean_size": 8.4, "mean_absolute_difference_in_changes_between_members_as_percent_of_their_mean_size": 9.9}}}]}